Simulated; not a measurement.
{"formula": "Sr3Pt4Si2", "space_group": "C2/m", "property": "surface energy and work function", "of": {"face": "(1 0 0)", "termination": "half a plane of Sr, with Sr at 1.17 Å and PtSi at 1.80 Å beneath it as cut"}, "method": {"name": "r²SCAN on a slab", "program": "dft", "known_error": "In our r²SCAN tests, work functions were 0.2 eV too low on average and up to 0.7 (37 faces of 16 crystals), and five elements' mean surface energies within 21% of measurement; compounds' are untested."}, "notes": ["The surface stress is rough: in our test on one face of a metal, it went from 0.8 to 1.9 N/m with the mesh and the thickness.", "The cut leaves half of one plane on each side, and a face that ends in a whole plane can have very different values.", "The cut breaks 21.1 Sr–Pt (3.19 to 3.61 Å), 10.5 Sr–Si (3.25 to 3.44 Å) and 2.6 Sr–Sr (3.44 Å) bonds per nm², for the two new faces together.", "The slab is bare and stoichiometric. A learned potential (PET-OMat) chose its cut and starting positions, from which r²SCAN relaxed it. A reconstruction may have been missed, and no other thickness was tried.", "The values leave out spin–orbit coupling."], "structure": {"cell": {"a": 11.59, "b": 4.211, "c": 9.014, "beta": 112.09}, "sites": [["Sr", "2a", 0, 0, 0], ["Sr", "4i", 0.3911, 0, 0.3073], ["Pt", "4i", 0.1639, 0, 0.4233], ["Pt", "4i", 0.2782, 0, 0.924], ["Si", "4i", 0.3291, 0, 0.6949]], "relaxed_in": "r²SCAN", "starting_structure": "a calculated one from the Alexandria database", "slab": {"atoms": 54, "thickness_A": 16.1, "surface_cell": {"a": 8.42, "b": 9.01, "gamma": 90.0}}}, "values": {"surface_energy_J_per_m2": 0.77, "work_function_eV": 2.32, "tensile_surface_stress_averaged_over_directions_N_per_m": 0.5, "outer_atoms_move_out_from_slab_middle_A": {"Sr": -0.27}}, "ground_state": {"method": "r²SCAN", "program": "dft", "energy_above_hull_meV_per_atom": 47, "magnetic_order": "none"}, "notes_on_the_results": {"notes": ["Another cut of this face gives 0.77 J/m², as the mean of its two sides."]}, "run_times": {"this_property": ["The learned potential PET-OMat, first guess at the structure, which DFT may not use (9 atoms): 9 s on 4 vCPUs (AMD EPYC).", "The learned potential PET-OMat, screening and relaxations of candidate slabs, 3 runs (at most 112 atoms): from 32 s (1 face) to 4.3 min (15 faces) on 16 vCPUs (AMD EPYC), summing to 5.4 min.", "r²SCAN relaxation in a fixed cell, 4 runs (cell with vacuum): from 67 s (18 atoms, 81 k-points, 5 steps) to 4.1 min (54 atoms, 20 k-points, 5 steps) on 16 vCPUs (Intel Xeon), summing to 8.1 min.", "r²SCAN single point, 8 runs: from 10 s (9 atoms, 1,014 k-points) to 2.1 min (54 atoms, 42 k-points, cell with vacuum) on 16 vCPUs, summing to 7.9 min.", "Together these used 5.7 vCPU-hours.", "These runs were for 4 cuts of its faces together."]}}